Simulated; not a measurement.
{"formula": "CaSc2TiO6", "space_group": "R3", "property": "point defect", "of": {"defect": "interstitial H"}, "method": {"name": "HSE06 supercell at one k-point, with the atoms held where r²SCAN left them after a search in PBEsol, and corrected for its size", "program": "VASP 6.6.1, with our DFT code for the band gap and the permittivities, and pydefect 0.10.1 for the correction"}, "notes": ["Charges from +1 to −1 were calculated, in a supercell of 60 atoms whose images lie 9.5 Å apart. There, at one mean-value k-point, away from Γ, VASP relaxed twelve defect structures with PBEsol, and then, with r²SCAN, the best at each charge that the defect held. A relaxation stops, often at its first step in the second functional, once it is predicted to gain under 4 meV more in the first or 8 meV in the second, and that gain is counted. One that runs out of steps may have up to 50 meV left. The size correction (after Kumagai and Oba) uses a static permittivity of 21 to 22 by axis.", "Only its likeliest places were calculated, so a lower one may have been missed. Only the nearest neighbours are listed, so longer bonds may be left out.", "The remaining notes are on the crystal's structure and ground state.", "In a wide-gap oxide of Ti, V, Nb, Ta, Mo or W, the gap in r²SCAN is typically 0 to 15% below the measured edge of absorption, by our tests."], "caution": "Some of these results are doubtful; see the notes after them.", "structure": {"cell": {"a": 5.356, "c": 14.302}, "sites": [["Ca", "3a", 0, 0, 0], ["Sc", "3a", 0, 0, 0.2195], ["Sc", "3a", 0, 0, 0.7236], ["Ti", "3a", 0, 0, 0.5177], ["O", "9b", 0.0182, 0.3345, 0.1246], ["O", "9b", 0.0786, 0.7088, 0.2828]], "relaxed_in": "r²SCAN", "starting_structure": "a calculated one from the Alexandria database"}, "values": {"host_band_gap_eV": 5.21, "stable_charges": [1, 0, -1], "transition_levels": [{"charges": "+1/0", "above_valence_band_eV": 4.17, "below_conduction_band_eV": 1.03}, {"charges": "0/-1", "above_valence_band_eV": 4.46, "below_conduction_band_eV": 0.74}]}, "ground_state": {"method": "r²SCAN", "program": "our DFT code", "energy_above_hull_meV_per_atom": 74, "magnetic_order": "none"}, "notes_on_the_results": {"notes": ["VASP then ran HSE06 on three of the defect's structures and on the perfect cell, with the atoms held. Those are the states that were stable in r²SCAN or might become so, and the hybrid hasn't tested any other charge. The valence-band top is the perfect cell's highest level, moved by r²SCAN's step from its k-point to the true top, and the gap of 5.2 eV is HSE06's by our DFT code.", "As the Fermi level rises through the gap, the defect's charge goes from +1 to 0, then −1. (+1/0) lies 4.17 eV above the valence-band top and 1.03 eV below the conduction-band bottom. (0/−1) lies 4.46 eV above the valence-band top and 0.74 eV below the conduction-band bottom.", "Counting from the valence-band top, the study from r²SCAN's energies, in the same gap, has (+1/0) at 4.10 eV; (0/−1) at 4.23 eV. That study's energy at a charge of 0 isn't plain r²SCAN's, whose self-interaction tends to spread a carrier. The trapped electron's energy is taken from its orbital, as calculated in the same structure without that carrier.", "At a charge of +1, it has 1 O at 0.99 Å. At a charge of 0, with one unpaired electron and 92% of the atoms' spin on one Ti, it has 1 O at 0.99 Å. At a charge of −1, it has 1 Ti at 1.71 Å.", "With self-interaction taken out, the study in r²SCAN traps an electron 1.11 eV from the conduction-band bottom, at a charge of 0. Methods can differ by half an eV or more on such a carrier, even on one structure.", "In the study in r²SCAN, the last electron at a charge of −1 is bound hardly more deeply, if at all, than one that traps itself in the perfect crystal, which gains 0.83 eV with its self-interaction avoided. So it may belong or pass to the host, and that charge may not be stable. In such a compound of Ti, HSE06's gap may be too wide as well as too narrow, and the levels' depths err with it."], "on_the_method": {"known_error": "This sort of defect wasn't checked systematically, but donors' levels deeper than 0.1 eV were 0.3 eV from measured ones on average, and anion vacancies' 0.5 eV."}}, "run_times": {"this_property": ["Our DFT code, r²SCAN single point (10 atoms, 98 k-points): 8 s on 4 vCPUs (Intel Xeon).", "Our DFT code, HSE06 single point with band energies (10 atoms, 50 k-points, bands at 3 k-points): 33 s on 16 vCPUs (AMD EPYC).", "Our DFT code, r²SCAN single point with band energies (10 atoms, 196 k-points, bands at 4 k-points): 16 s on 4 vCPUs (AMD EPYC).", "Our DFT code, r²SCAN DFPT Γ-point phonons, permittivity and Born charges with their ground state (10 atoms, 98 k-points, further k-points of its own for the field's response): 20 s on 16 vCPUs (AMD EPYC).", "pydefect, finite-size charge corrections, 22 runs: 2 to 3 s each on 4 vCPUs (AMD EPYC), summing to 51 s.", "Its runs, timed or not, include those on the perfect crystal, and the semilocal search for the defect's structures."]}}